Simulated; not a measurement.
{"material": "amorphous Si₀.₉Lu₀.₁O₁.₉₅ on Si", "family": "amorphous insulators on silicon, germanium and other cubic channels", "design": {"channel": "Si", "host": "Si", "guest": "Lu", "share": 0.1, "nitrogen": 0}, "what": "one cell of amorphous Si₀.₉Lu₀.₁O₁.₉₅", "formula": "Lu4O76Si35", "method": "Quenched from the melt with the learned potential PET-MAD, which also gave the vibrations, and relaxed with its cell in r²SCAN (our DFT code). The gap with vibrations is from one snapshot, so its difference from the gap at rest is noisy. A gap is at Γ. It passes over one filled level for every 20 anions, and up to as many empty ones that are spread over fewer than ten atoms. The optical permittivity is from r²SCAN in VASP.", "check_against_measurements": {"summary": "This method failed its check, against internal photoemission from one group on 12 channels and photoemission from seven groups on silicon. Between channels, a change in the insulator's conduction edge over the channel's valence edge was 0.68 eV off (root mean square), where 0.5 was allowed and predicting no change gives 0.70. A change of insulator was 0.69 eV off for electrons, against 0.64, and 0.87 for holes, against 0.92. Without silica, both were about twice as far off as predicting no change. Against internal photoemission, the conduction edges of insulators other than silica lay 0.5 eV too low on silicon, on average, and 0.5 eV too high on germanium. Barriers for holes were 0.7 eV too high on average, and Al₂O₃'s and HfO₂'s on silicon 0.9 to 2.3 eV too high. Nine of the alloy channels weren't compared, SiGe among them. The channel's gap, which the barrier for electrons subtracts, is unchecked, as are the density, the permittivity and the bonds.", "properties": {}}, "caveats": ["By our own rule, a cell is partly crystallised if its cations' strongest Bragg peak is over half a perfect crystal's. Glassy ones have 0.15 to 0.4 of it, and some lie between.", "The hybrid's gaps of these glasses can miss those of real films by about 2 eV either way. Silica's is 9.9 eV against a measured 8.9 (Afanas'ev and Stesmans, 2000)."], "quench_ps": 13.8, "partly_crystallised": false, "density_g_cm3": 2.757, "optical_permittivity_zz": 2.188, "gap_ev": {"r2scan": 5.395, "hse06": 6.53, "dielectric_dependent_pbe0": 9.41, "dielectric_dependent_pbe0_with_vibrations": 9.187}, "cations": {"Lu": {"anions_around": 6.25, "median_bond_angstrom": 2.245}, "Si": {"anions_around": 4.029, "median_bond_angstrom": 1.62}}, "largest_force_left_ev_angstrom": 0.049, "structure_from_learned_potential": {"lattice_angstrom": [[11.914, 0.0, 0.0], [0.0, 11.914, 0.0], [0.0, 0.0, 11.914]], "sites_fractional": [["O", 0.0739, 0.0801, 0.0148], ["O", 0.8333, 0.8474, 0.8252], ["O", 0.9266, 0.3882, 0.6649], ["O", 0.4409, 0.4156, 0.6382], ["Si", 0.155, 0.9701, 0.8052], ["Si", 0.7206, 0.8736, 0.758], ["Si", 0.9508, 0.2561, 0.693], ["Si", 0.4429, 0.3057, 0.3316], ["O", 0.0697, 0.517, 0.1739], ["O", 0.8549, 0.7114, 0.9733], ["O", 0.9807, 0.8875, 0.9963], ["Si", 0.3056, 0.1525, 0.1567], ["O", 0.4431, 0.953, 0.7442], ["O", 0.6206, 0.7624, 0.2617], ["Si", 0.8492, 0.8577, 0.9621], ["Si", 0.4455, 0.9475, 0.1015], ["Si", 0.4813, 0.5162, 0.7251], ["O", 0.2793, 0.7508, 0.7148], ["O", 0.4624, 0.0245, 0.4969], ["Si", 0.2965, 0.184, 0.8915], ["O", 0.177, 0.1876, 0.4372], ["Si", 0.5653, 0.1059, 0.4539], ["O", 0.3117, 0.1909, 0.0288], ["Si", 0.5481, 0.4885, 0.9829], ["O", 0.9027, 0.3745, 0.1598], ["O", 0.6424, 0.5702, 0.0309], ["Si", 0.1562, 0.5946, 0.5168], ["O", 0.6301, 0.1385, 0.9648], ["O", 0.2729, 0.6778, 0.9297], ["O", 0.3711, 0.3583, 0.4343], ["O", 0.7525, 0.8615, 0.0617], ["O", 0.5517, 0.0071, 0.1522], ["O", 0.4367, 0.8178, 0.1443], ["Si", 0.7582, 0.0933, 0.611], ["O", 0.0841, 0.4492, 0.8071], ["O", 0.6983, 0.7715, 0.6709], ["O", 0.7025, 0.2393, 0.1468], ["O", 0.2728, 0.1295, 0.6216], ["O", 0.791, 0.2992, 0.9789], ["Si", 0.7674, 0.9832, 0.3896], ["Si", 0.1215, 0.223, 0.3208], ["Si", 0.3317, 0.4149, 0.553], ["O", 0.0206, 0.9805, 0.2338], ["Si", 0.1654, 0.7523, 0.9655], ["O", 0.7783, 0.8498, 0.3955], ["O", 0.6676, 0.6758, 0.4693], ["O", 0.2454, 0.0658, 0.8411], ["O", 0.4575, 0.7541, 0.8436], ["Si", 0.6093, 0.712, 0.5883], ["O", 0.4395, 0.9413, 0.9665], ["Si", 0.9958, 0.4447, 0.0872], ["Si", 0.659, 0.2593, 0.0082], ["O", 0.2264, 0.341, 0.5947], ["O", 0.0624, 0.6838, 0.9097], ["O", 0.7996, 0.6578, 0.2772], ["O", 0.5682, 0.3555, 0.0039], ["O", 0.1563, 0.7298, 0.536], ["O", 0.6244, 0.8877, 0.8528], ["Si", 0.3421, 0.6888, 0.8158], ["Lu", 0.1409, 0.9503, 0.1153], ["O", 0.2815, 0.5411, 0.5374], ["Si", 0.7219, 0.7307, 0.3564], ["O", 0.0536, 0.2073, 0.6185], ["Si", 0.9423, 0.6255, 0.9108], ["O", 0.4482, 0.6314, 0.2572], ["O", 0.0259, 0.0141, 0.8144], ["O", 0.0628, 0.5484, 0.6051], ["O", 0.5554, 0.6027, 0.6482], ["Si", 0.4121, 0.5142, 0.1966], ["O", 0.8959, 0.1531, 0.1267], ["O", 0.2068, 0.2807, 0.862], ["O", 0.9299, 0.5239, 0.0006], ["Si", 0.1825, 0.2124, 0.5718], ["Si", 0.488, 0.8872, 0.8511], ["O", 0.6302, 0.1403, 0.5723], ["O", 0.5178, 0.8091, 0.5595], ["Lu", 0.429, 0.1109, 0.6863], ["O", 0.1641, 0.7789, 0.0955], ["O", 0.543, 0.4909, 0.8439], ["O", 0.1287, 0.563, 0.3861], ["O", 0.1818, 0.157, 0.2149], ["Si", 0.9977, 0.4953, 0.7117], ["Si", 0.2225, 0.8194, 0.6153], ["Si", 0.4824, 0.7619, 0.2581], ["Lu", 0.7112, 0.0404, 0.0884], ["Si", 0.0855, 0.3329, 0.8788], ["Si", 0.1547, 0.4869, 0.2759], ["O", 0.9908, 0.1844, 0.3191], ["O", 0.8194, 0.0468, 0.4976], ["O", 0.918, 0.5836, 0.7822], ["O", 0.2808, 0.4977, 0.2271], ["Si", 0.9416, 0.0859, 0.2394], ["O", 0.1812, 0.8747, 0.9008], ["O", 0.1555, 0.9183, 0.679], ["Si", 0.8323, 0.2727, 0.1075], ["O", 0.1327, 0.3561, 0.3055], ["O", 0.3822, 0.2224, 0.2423], ["O", 0.3633, 0.5662, 0.766], ["O", 0.7298, 0.9906, 0.691], ["O", 0.4355, 0.5133, 0.062], ["Lu", 0.7373, 0.6858, 0.1134], ["O", 0.3271, 0.0134, 0.148], ["O", 0.4381, 0.8389, 0.3604], ["O", 0.8426, 0.0202, 0.9503], ["O", 0.4116, 0.2048, 0.828], ["Si", 0.4341, 0.8865, 0.4871], ["O", 0.9874, 0.2528, 0.8254], ["O", 0.8353, 0.1875, 0.6681], ["Si", 0.9792, 0.0206, 0.9426], ["O", 0.8169, 0.0367, 0.2748], ["O", 0.3092, 0.8804, 0.532], ["O", 0.5331, 0.2213, 0.3923], ["O", 0.0664, 0.356, 0.012], ["O", 0.6375, 0.0204, 0.3805], ["O", 0.4839, 0.4127, 0.258]]}, "structure_after_r2scan": {"lattice_angstrom": [[12.673, -0.363, 0.12], [-0.363, 11.894, -0.237], [0.12, -0.237, 11.598]], "sites_fractional": [["O", 0.068, 0.0914, 0.0099], ["O", 0.8168, 0.846, 0.8139], ["O", 0.9446, 0.3779, 0.6642], ["O", 0.4243, 0.4088, 0.6496], ["Si", 0.1571, 0.9671, 0.8031], ["Si", 0.7105, 0.8784, 0.7546], ["Si", 0.9548, 0.2467, 0.6944], ["Si", 0.4376, 0.3033, 0.345], ["O", 0.0839, 0.516, 0.1822], ["O", 0.8649, 0.7137, 0.9612], ["O", 0.9789, 0.8921, 0.9768], ["Si", 0.3102, 0.1378, 0.1651], ["O", 0.4506, 0.9578, 0.7422], ["O", 0.6154, 0.7599, 0.2491], ["Si", 0.853, 0.8602, 0.9483], ["Si", 0.4521, 0.9468, 0.103], ["Si", 0.4704, 0.5152, 0.7318], ["O", 0.293, 0.7464, 0.7134], ["O", 0.4749, 0.0298, 0.5102], ["Si", 0.2874, 0.1896, 0.8992], ["O", 0.1657, 0.1911, 0.4318], ["Si", 0.5702, 0.1193, 0.4628], ["O", 0.3059, 0.181, 0.0369], ["Si", 0.5521, 0.4847, 0.9829], ["O", 0.9026, 0.3857, 0.173], ["O", 0.6391, 0.5785, 0.0252], ["Si", 0.171, 0.5811, 0.5233], ["O", 0.6486, 0.1467, 0.9506], ["O", 0.2745, 0.6994, 0.9357], ["O", 0.3582, 0.3465, 0.4447], ["O", 0.7611, 0.8633, 0.0505], ["O", 0.562, 0.0038, 0.1427], ["O", 0.4418, 0.8152, 0.1394], ["Si", 0.7569, 0.099, 0.609], ["O", 0.0917, 0.4406, 0.8137], ["O", 0.6782, 0.7701, 0.6718], ["O", 0.7099, 0.2456, 0.1455], ["O", 0.2489, 0.1173, 0.6095], ["O", 0.7994, 0.317, 0.9805], ["Si", 0.7521, 0.9969, 0.3799], ["Si", 0.1212, 0.2092, 0.3086], ["Si", 0.3219, 0.4055, 0.5665], ["O", 0.9876, 0.9769, 0.21], ["Si", 0.1675, 0.7601, 0.9703], ["O", 0.7488, 0.8636, 0.3924], ["O", 0.646, 0.6783, 0.4618], ["O", 0.2499, 0.0665, 0.8317], ["O", 0.4605, 0.7612, 0.8426], ["Si", 0.5917, 0.7109, 0.5866], ["O", 0.4395, 0.9487, 0.9653], ["Si", 0.9972, 0.4525, 0.1], ["Si", 0.6742, 0.2682, 0.005], ["O", 0.2176, 0.3321, 0.6083], ["O", 0.0718, 0.6849, 0.9106], ["O", 0.7855, 0.6689, 0.2762], ["O", 0.5875, 0.3582, 0.0017], ["O", 0.1804, 0.7178, 0.5287], ["O", 0.6217, 0.9029, 0.855], ["Si", 0.3474, 0.6951, 0.8216], ["Lu", 0.1212, 0.9601, 0.1117], ["O", 0.2847, 0.5323, 0.5521], ["Si", 0.7038, 0.7373, 0.3514], ["O", 0.0474, 0.1929, 0.6163], ["Si", 0.9546, 0.6279, 0.9181], ["O", 0.4443, 0.6323, 0.2614], ["O", 0.0391, 0.0125, 0.8021], ["O", 0.0791, 0.546, 0.6159], ["O", 0.5361, 0.6006, 0.645], ["Si", 0.4148, 0.5079, 0.2033], ["O", 0.8907, 0.1648, 0.1186], ["O", 0.196, 0.2747, 0.8827], ["O", 0.9417, 0.5407, 0.0226], ["Si", 0.1696, 0.2046, 0.5706], ["Si", 0.4924, 0.8961, 0.8489], ["O", 0.646, 0.1558, 0.5725], ["O", 0.5102, 0.8076, 0.5644], ["Lu", 0.3889, 0.1021, 0.6917], ["O", 0.1544, 0.7901, 0.1033], ["O", 0.5363, 0.4861, 0.843], ["O", 0.1451, 0.5327, 0.3939], ["O", 0.1874, 0.1242, 0.218], ["Si", 0.013, 0.4859, 0.7188], ["Si", 0.2397, 0.8109, 0.6141], ["Si", 0.4857, 0.7624, 0.2528], ["Lu", 0.7113, 0.0404, 0.0697], ["Si", 0.0833, 0.3269, 0.8873], ["Si", 0.1683, 0.4713, 0.2701], ["O", 0.9955, 0.1776, 0.3067], ["O", 0.8126, 0.0592, 0.4876], ["O", 0.9349, 0.569, 0.7908], ["O", 0.2881, 0.4894, 0.2224], ["Si", 0.9274, 0.0884, 0.2245], ["O", 0.1764, 0.8854, 0.9101], ["O", 0.1673, 0.9006, 0.6801], ["Si", 0.8343, 0.2834, 0.1097], ["O", 0.1451, 0.3363, 0.2727], ["O", 0.3778, 0.2173, 0.2529], ["O", 0.3651, 0.5665, 0.7865], ["O", 0.7248, 0.9898, 0.68], ["O", 0.4463, 0.4979, 0.0669], ["Lu", 0.7444, 0.6896, 0.1039], ["O", 0.3455, 0.0085, 0.1571], ["O", 0.4526, 0.846, 0.36], ["O", 0.854, 0.0226, 0.9367], ["O", 0.3923, 0.2206, 0.8278], ["Si", 0.4433, 0.8901, 0.4928], ["O", 0.9901, 0.2437, 0.8291], ["O", 0.8398, 0.1835, 0.6759], ["Si", 0.9826, 0.0261, 0.9297], ["O", 0.8058, 0.0443, 0.2621], ["O", 0.3228, 0.8841, 0.536], ["O", 0.5239, 0.229, 0.4082], ["O", 0.0511, 0.3576, 0.0194], ["O", 0.6344, 0.0417, 0.3738], ["O", 0.4764, 0.4137, 0.2737]]}, "run_times": ["r²SCAN and HSE06 on the channel's crystal in our DFT code (8 atoms): 26 s on 16 vCPUs (Intel Xeon).", "melt, quench and vibrations of the glass with PET-MAD, 6 runs (115 atoms): 2,272 to 2,447 s each on 4 vCPUs (AMD EPYC).", "r²SCAN relaxation of the glass in our DFT code, 6 runs (115 atoms): 280 to 426 s each on 16 vCPUs (AMD EPYC, Intel Xeon).", "levels of the glass in our DFT code, once with HSE06 and twice with dielectric-dependent PBE0, 6 runs (115 atoms): 407 to 612 s each on 16 vCPUs (AMD EPYC, Intel Xeon).", "melt and quench of the insulator on the channel with PET-MAD, 10 runs (228 atoms): 899 to 1,506 s each on 16 vCPUs (AMD EPYC, Intel Xeon).", "r²SCAN relaxation of the stack in our DFT code, 10 runs (228 atoms): 119 to 189 s each on 16 vCPUs (AMD EPYC, Intel Xeon)."]}